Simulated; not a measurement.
{"title": "First ligand exchange, on hydroxylated wurtzite ZnO(0001), with 5.6 bridging OH per nm²: Zn(acac)₂ binds at O–H and loses acac as Hacac", "sort": "first ligand exchange", "process": "Steps of this sort occur in a precursor's half-cycle of atomic layer deposition. These molecules and this surface are one of many combinations that were calculated for comparison, and need not be a working process.", "equation": "O–H* + Zn(acac)₂ → O–Zn(acac)* + Hacac", "notation": "A star marks what is bound to the surface. acac is acetylacetonato.", "surface": "hydroxylated wurtzite ZnO(0001), with 5.6 bridging OH per nm²", "molecules": ["Zn(acac)₂, bis(acetylacetonato)zinc", "Hacac, acetylacetone (enol)"], "series": [{"series": "on several surfaces: Zn(acac)₂ binds at X–H and loses acac as Hacac", "what_changes": "the surface", "here": "hydroxylated wurtzite ZnO(0001), with 5.6 bridging OH per nm²"}, {"series": "on hydroxylated wurtzite ZnO(0001), with 5.6 bridging OH per nm²: ZnL₂ binds at O–H and loses L as HL", "what_changes": "the ligand L", "here": "acac"}], "method": {"slab": "The slab was cut from the bulk crystal, with 4 bilayers, of which the lowest 2 are held. It has one OH for every two top Zn, at places that were sought with the learned potential PET-MAD and ranked in r²SCAN+rVV10. Its back has H on half of the O, which fills its bands. The cell has r²SCAN+rVV10's own lattice constants. The slab is undoped, so the field of the crystal's spontaneous polarisation isn't screened by carriers. For this record DFT relaxed all but the 54 held atoms of the slab's 114 (Zn₄₈H₁₂O₅₄), in a periodic cell of 11.17 by 11.17 Å at 120° (1.08 nm²) that is 30 Å high.", "dft": "Plane-wave PAW DFT in our DFT code, with a cutoff of 540 eV (around which the plane waves fade out), the Γ point alone, Gaussian smearing of 0.01 eV and a dipole correction. Each gas is one molecule in a box, at the same cutoff. Structures were converged on r²SCAN+rVV10's own forces, to 0.03 eV/Å unless a doubt says otherwise, by our optimiser, in which a learned potential only chooses the next point. Each energy is then a single point with a search for lower electronic states, magnetic ones included. The values in HSE06-D3(BJ), rev-vdW-DF2, RPBE and ωB97M-V are such single points on r²SCAN+rVV10's structures, and not those methods' own minima or saddles. RPBE has no dispersion term, so can put a state that dispersion binds, as it does a large adsorbed molecule, far too high.", "search": "Paths were searched with the potential PET-MAD (PET-MAD-S 1.6, learned from r²SCAN without spin), with D3(BJ) added. From 16 choices of reacting atoms it relaxed 263 poses with the bonds half made, tried to climb from 33 of them to saddles, and drove the bonds from 20 other starts, and found 19 paths, repeats included. The choices were of these sorts: at an OH bonded to three Zn, with that group's own hydrogen; at an OH bonded to three Zn, with the proton of a neighbour, an OH bonded to three Zn; at an O atom bonded to four Zn, with the proton of a neighbour, an OH bonded to three Zn; at an OH bonded to three Zn, with that group's own hydrogen, from a start that also touches an O atom bonded to four Zn; at an OH bonded to three Zn, with that group's own hydrogen, from a start that also touches an OH bonded to three Zn. A second learned potential made 181 further searches for saddles and relaxed 200 poses of the adsorbed gas. The path that is given began as the second potential's proposal. 6 of the lowest paths were then tried in DFT. The record gives one that runs downhill from the gas if there is one, and otherwise the lowest, preferring those without side reactions. Each saddle has a negative curvature in DFT, and was followed down on both sides. A lower path, or another reaction altogether, may exist. Any barrier between the gas and the path's start wasn't searched for in DFT.", "zero_point_terms": "They are harmonic, from the vibrations of 16 atoms at and around the reacting bonds, with all the others held. Each is for r²SCAN+rVV10's own states, and needn't suit a method whose value is between others. None is given for a value whose free molecule isn't wholly among those atoms.", "warnings": "The optimiser's points go through the program's interface for dynamics, which can warn of a trajectory's energy whenever the search jumps to an unrelated structure. A real change of electronic state at a given structure shows against its single point, and is then listed as a doubt."}, "known_errors": ["This sort of step missed our check against measurements. Against 4 measured apparent activation energies, of silanes with silica's OH and of water with Al–CH₃, with zero-point terms added, r²SCAN+rVV10 was off by 0.27 eV on average (31% of their mean size), and too low in 2. On the same structures the error was 0.26 eV (30%) in HSE06-D3(BJ), 0.28 eV (33%) in rev-vdW-DF2, 0.48 eV (56%) in RPBE. Of 5 differences over 0.3 eV between those cases, r²SCAN+rVV10 had the right sign in 3, and was off by 0.45 eV (55%) on average. One reference was measured in supercritical CO₂, and one is our slope through two measured rates. No barrier of a metal precursor, or on a nitride, was checked. As a rough test of energies, one molecule's ligand exchanges in r²SCAN+rVV10 released this share of a whole cycle's measured heat, which includes the film's condensation: 72% for Al₂O₃.", "In 97 random steps of this kind, searched with one potential, a second search with twice the tries found a path more than 0.1 eV lower, or one with no barrier, in 16, where barriers averaged 0.9 eV. Three slower ones hadn't ended, and neither search can find a mechanism that wasn't among its routes.", "On our structures, mostly of non-metals, VASP's single points repeated 133 of r²SCAN+rVV10's barriers to 0.008 eV on average (1% of their mean size), and 159 reaction energies to 0.012 eV (1%). A finer k-mesh moved such values by under 0.01 eV on average (under 1%), and by 0.17 eV at most.", "Energies are electronic ones, extrapolated to no smearing, with no zero-point, thermal or entropy terms and no spin–orbit coupling. They hold for this slab and coverage, and the slab's size wasn't varied for this case."], "doubts": ["Some of these results are doubtful; see the notes after them."], "reacting_bonds": {"site_and_mechanism": "at an OH bonded to three Zn, with that group's own hydrogen, from a start that also touches an OH bonded to three Zn", "bonds_to_form": ["H109–O132", "Zn115–O103"], "bonds_to_break": ["O103–H109"], "pairs_that_the_search_drew_together": ["Zn115–O106"], "bonds_free_to_break_or_stay": ["Zn115–O132", "Zn115–O136"]}, "outcome": "Three saddles were found on the path. The path's largest rise is from intermediate 3 to the products apart.", "values": [{"quantity": "barrier", "definition": "The energy of saddle 3 less that of intermediate 3. It's the path's largest rise from a minimum to a later saddle. In RPBE, another of the path's saddles or minima gives a larger value, which is the one given.", "eV": {"r²SCAN+rVV10": 1.33, "HSE06-D3(BJ)": 1.32, "rev-vdW-DF2": 1.09, "RPBE": 0.87, "ωB97M-V": 1.4}, "agreement": "The slab's 4 methods with dispersion span 0.31 eV, or 23% of r²SCAN+rVV10's value.", "zero_point_term_to_add_eV": {"r²SCAN+rVV10": -0.01}}, {"quantity": "saddle's energy from the gas", "definition": "The energy of saddle 3 less that of the reactants apart. It's negative where the saddle lies below the gas's level.", "eV": {"r²SCAN+rVV10": -0.95, "HSE06-D3(BJ)": -0.91, "rev-vdW-DF2": -0.59, "RPBE": 1.37, "ωB97M-V": -0.88}, "agreement": "The slab's 4 methods with dispersion agree on the sign, and span 0.36 eV, or 38% of r²SCAN+rVV10's value. RPBE, without dispersion, has the opposite sign to r²SCAN+rVV10."}, {"quantity": "reverse barrier, out of an earlier well", "definition": "The energy of saddle 1 less that of intermediate 3. It's the largest such rise on the way back from the path's end. Intermediate 3 comes before the step's own change is complete, and from the path's end back to it the largest rise is only 0.10 eV in r²SCAN+rVV10.", "eV": {"r²SCAN+rVV10": 0.75, "HSE06-D3(BJ)": 0.7, "rev-vdW-DF2": 0.61, "RPBE": 0.31, "ωB97M-V": 0.74}, "agreement": "The slab's 4 methods with dispersion span 0.14 eV, or 19% of r²SCAN+rVV10's value.", "zero_point_term_to_add_eV": {"r²SCAN+rVV10": -0.02}}, {"quantity": "largest rise", "definition": "Each method's own largest rise from one state to a later one, between the reactants and the products, among the states that it calculated. In r²SCAN+rVV10 it's from intermediate 3 to the products apart.", "eV": {"r²SCAN+rVV10": 2.09, "HSE06-D3(BJ)": 1.97, "rev-vdW-DF2": 1.57, "RPBE": 1.37, "ωB97M-V": 2.18}, "agreement": "The slab's 4 methods with dispersion span 0.61 eV, or 29% of r²SCAN+rVV10's value."}, {"quantity": "adsorption energy", "definition": "The energy of intermediate 3 less that of the reactants apart. It's negative where the gas binds. The value includes a change in the gas, in which Zn115–O132 parted. Only places near the reacting sites were searched.", "eV": {"r²SCAN+rVV10": -2.28, "HSE06-D3(BJ)": -2.23, "rev-vdW-DF2": -1.68, "RPBE": 0.55, "ωB97M-V": -2.28}, "agreement": "The slab's 4 methods with dispersion agree on the sign, and span 0.60 eV, or 26% of r²SCAN+rVV10's value. RPBE, without dispersion, has the opposite sign to r²SCAN+rVV10."}, {"quantity": "reaction energy", "definition": "The energy of the products apart less that of the reactants apart. It's negative where the step releases energy. The surface after was relaxed from this path's end, and may not be in its lowest form.", "eV": {"r²SCAN+rVV10": -0.19, "HSE06-D3(BJ)": -0.25, "rev-vdW-DF2": -0.11, "RPBE": 0.52, "ωB97M-V": -0.1}, "agreement": "The slab's 4 methods with dispersion agree on the sign, and span 0.15 eV, or 79% of r²SCAN+rVV10's value. RPBE, without dispersion, has the opposite sign to r²SCAN+rVV10."}, {"quantity": "reaction energy before anything leaves", "definition": "The energy of the path's end less that of the reactants apart.", "eV": {"r²SCAN+rVV10": -1.05, "HSE06-D3(BJ)": -1.03, "rev-vdW-DF2": -0.75, "RPBE": 1.07, "ωB97M-V": -0.95}, "agreement": "The slab's 4 methods with dispersion agree on the sign, and span 0.30 eV, or 29% of r²SCAN+rVV10's value. RPBE, without dispersion, has the opposite sign to r²SCAN+rVV10."}, {"quantity": "desorption energy of what leaves", "definition": "The energy of the products apart less that of the path's end. It includes the surface's relaxation afterwards, and no barrier to it was searched for.", "eV": {"r²SCAN+rVV10": 0.87, "HSE06-D3(BJ)": 0.78, "rev-vdW-DF2": 0.63, "RPBE": -0.56, "ωB97M-V": 0.85}, "agreement": "The slab's 4 methods with dispersion agree on the sign, and span 0.24 eV, or 28% of r²SCAN+rVV10's value. RPBE, without dispersion, has the opposite sign to r²SCAN+rVV10."}], "rate_constants": {"about": "log₁₀ of rates in s⁻¹ over one saddle at one site, by harmonic transition-state theory. Each takes its method's energies, and r²SCAN+rVV10's quantum vibrations of the atoms that the zero-point terms cover, with those under 50 cm⁻¹ raised to that. The spread is that of the methods with dispersion. It isn't the whole error, since tunnelling, other paths, anharmonic motion and the other atoms' entropy are left out. None is given where a barrier is too low for the theory, or from a molecule that the method binds by under 3kT. They haven't been checked against measurements, and aren't rates of growth or etching.", "tables": [{"of": "Backwards from intermediate 3 over saddle 1.", "rates": [{"celsius": 100, "log10_per_second": {"r²SCAN+rVV10": 2.9, "HSE06-D3(BJ)": 3.6, "rev-vdW-DF2": 4.7, "RPBE": null, "ωB97M-V": 3.0}, "spread_in_decades": 1.8}, {"celsius": 200, "log10_per_second": {"r²SCAN+rVV10": 5.1, "HSE06-D3(BJ)": 5.6, "rev-vdW-DF2": 6.5, "RPBE": null, "ωB97M-V": 5.1}, "spread_in_decades": 1.4}, {"celsius": 300, "log10_per_second": {"r²SCAN+rVV10": 6.5, "HSE06-D3(BJ)": 6.9, "rev-vdW-DF2": 7.6, "RPBE": null, "ωB97M-V": 6.5}, "spread_in_decades": 1.1}, {"celsius": 400, "log10_per_second": {"r²SCAN+rVV10": 7.4, "HSE06-D3(BJ)": 7.8, "rev-vdW-DF2": 8.4, "RPBE": null, "ωB97M-V": 7.4}, "spread_in_decades": 1.0}]}]}, "notes": ["Where two minima follow each other on the path, the saddle between them wasn't located. They can differ in conformation or in bonding.", "A separate search over sites and conformers found no product of this equation alone that lies more than 0.05 eV below this path's."], "states": {"about": "All of these are r²SCAN+rVV10's, unless a key names another method. An atom's number is its place in the cell, and a bonded neighbour is any atom within about 1.3 times the sum of the covalent radii, which at a saddle can be a mere contact. Energies count from the surface before the step, with any arriving gas far away. An imaginary wavenumber is from DFT's curvature along a direction that the optimiser's model gave, so its size is a lower limit. Stiff vibrations are the harmonic ones above 1300 cm⁻¹, of the atoms around the reacting bonds alone. A slab's gap and edges are those of the whole thin slab at its k-points, surface states and underside included, so they aren't the material's own. Where a molecule has no bound empty level, its LUMO is a state of its box. The dipole is the whole cell's, and is positive where its positive end is on top.", "in_order": [{"state": "the surface before the step", "is": "a minimum", "lengths_Å": {"O103–H109": 0.96}, "stiff_vibrations_per_cm": [3829, 3830], "bonded_neighbours_Å": {"O103": "H109 0.96, Zn97 2.09, Zn92 2.20, Zn95 2.20", "O106": "H112 0.96, Zn102 2.09, Zn92 2.20, Zn94 2.21", "H109": "O103 0.96"}, "bader_charges_e": {"O103": -1.25, "O106": -1.25, "H109": 0.54}, "gap_eV": {"r²SCAN+rVV10": 1.57, "HSE06-D3(BJ)": 2.86}, "band_edges_from_the_vacuum_eV": {"r²SCAN+rVV10": {"highest_filled": -4.23, "lowest_empty": -2.67}, "HSE06-D3(BJ)": {"highest_filled": -4.99, "lowest_empty": -2.13}}, "dipole_e_Å": 0.35}, {"state": "the arriving gas", "is": "a molecule of ZnC₁₀H₁₄O₄", "lengths_Å": {"Zn115–O132": 1.93, "Zn115–O136": 1.93}, "stiff_vibrations_per_cm": [1427, 1567], "bonded_neighbours_Å": {"Zn115": "O122 1.93, O132 1.93, O136 1.93, O118 1.93", "O132": "C131 1.27, Zn115 1.93", "O136": "C134 1.27, Zn115 1.93"}, "bader_charges_e": {"Zn115": 1.39, "O132": -1.23, "O136": -1.23}, "homo_lumo_gap_eV": {"r²SCAN+rVV10": 3.7, "HSE06-D3(BJ)": 4.59}}, {"state": "the adsorbed complex", "is": "a minimum off the path, the lowest that was found with the gas whole, which may lie at another site", "energy_eV": -1.95, "lengths_Å": {"Zn115–O132": 2.05, "Zn115–O136": 1.97, "Zn115–O105": 1.9, "O118–Zn94": 2.13}, "stiff_vibrations_per_cm": [1434, 1572, 3663, 3699], "bonded_neighbours_Å": {"Zn94": "O90 1.93, O82 1.96, O80 1.97, O118 2.13", "O105": "H111 0.96, Zn115 1.90, Zn99 1.99", "Zn115": "O105 1.90, O136 1.97, O132 2.05, O122 2.07, O118 2.18", "O118": "C117 1.29, Zn94 2.13, Zn115 2.18", "O132": "C131 1.27, Zn115 2.05", "O136": "C134 1.27, Zn115 1.97"}, "bader_charges_e": {"Zn94": 1.31, "O105": -1.23, "Zn115": 1.4, "O118": -1.25, "O132": -1.24, "O136": -1.24, "sum over the atoms from the gas": -0.11}, "gap_eV": {"r²SCAN+rVV10": 1.63, "HSE06-D3(BJ)": 2.95}, "dipole_e_Å": 0.19, "other_bonds_since_the_reactants": "Zn94–O118 and O105–Zn115 formed, and Zn91–O105, Zn92–O103, Zn94–O105 and Zn94–O106 parted"}, {"state": "the path's start", "is": "a minimum", "energy_eV": -1.81, "lengths_Å": {"H109–O132": 2.57, "Zn115–O103": 3.57, "O103–H109": 0.96, "Zn115–O106": 1.92, "Zn115–O132": 2.04, "Zn115–O136": 2.14}, "other_bonds_since_the_reactants": "Zn97–O132 formed, and Zn91–O105, Zn92–O106 and Zn94–O106 parted"}, {"state": "saddle 1", "is": "a saddle", "energy_eV": -1.54, "lengths_Å": {"H109–O132": 2.16, "Zn115–O103": 2.51, "O103–H109": 0.96, "Zn115–O106": 1.93, "Zn115–O132": 2.04, "Zn115–O136": 2.26}, "angles_deg": {"O103–H109–O132": 107, "Zn115–O132–H109": 74, "H109–O103–Zn115": 80, "O132–Zn115–O103": 69, "O136–Zn115–O103": 150}, "imaginary_wavenumber_per_cm": 65, "stiff_vibrations_per_cm": [1426, 1579, 3757, 3782], "bonded_neighbours_Å": {"O103": "H109 0.96, Zn97 2.06, Zn95 2.12", "O106": "H112 0.97, Zn115 1.93, Zn102 1.97", "H109": "O103 0.96", "Zn115": "O106 1.93, O118 1.94, O132 2.04, O136 2.26", "O132": "C131 1.28, Zn115 2.04", "O136": "C134 1.26, Zn115 2.26"}, "bader_charges_e": {"O103": -1.24, "O106": -1.23, "H109": 0.56, "Zn115": 1.4, "O132": -1.26, "O136": -1.25}, "gap_eV": {"r²SCAN+rVV10": 1.64, "HSE06-D3(BJ)": 2.96}, "dipole_e_Å": -0.01, "other_bonds_since_the_reactants": "Zn92–O122 formed, and Zn91–O105, Zn92–O106, Zn94–O106 and Zn115–O122 parted"}, {"state": "intermediate 1", "is": "a minimum", "energy_eV": -1.83, "lengths_Å": {"H109–O132": 2.76, "Zn115–O103": 1.99, "O103–H109": 0.97, "Zn115–O106": 1.97, "Zn115–O132": 2.16, "Zn115–O136": 3.66}, "other_bonds_since_the_reactants": "Zn92–O122 and Zn97–O132 formed, and Zn91–O105, Zn92–O103, Zn92–O106, Zn94–O106 and Zn97–O103 parted"}, {"state": "saddle 2", "is": "a saddle", "energy_eV": -1.66, "lengths_Å": {"H109–O132": 2.22, "Zn115–O103": 1.93, "O103–H109": 0.97, "Zn115–O106": 1.9, "Zn115–O132": 2.84, "Zn115–O136": 3.42}, "angles_deg": {"O103–H109–O132": 109, "Zn115–O132–H109": 55, "H109–O103–Zn115": 107, "O132–Zn115–O103": 66, "O136–Zn115–O103": 121}, "imaginary_wavenumber_per_cm": 64, "stiff_vibrations_per_cm": [1450, 1576, 3533, 3735], "bonded_neighbours_Å": {"O103": "H109 0.97, Zn115 1.93, Zn97 2.14, Zn95 2.23", "O106": "H112 0.98, Zn115 1.90, Zn102 1.97", "H109": "O103 0.97", "Zn115": "O106 1.90, O103 1.93, O118 1.95, O122 2.05", "O132": "C131 1.27", "O136": "C134 1.26"}, "bader_charges_e": {"O103": -1.24, "O106": -1.27, "H109": 0.58, "Zn115": 1.35, "O132": -1.27, "O136": -1.26}, "gap_eV": {"r²SCAN+rVV10": 1.65, "HSE06-D3(BJ)": 2.65}, "dipole_e_Å": -0.01, "other_bonds_since_the_reactants": "Zn92–O122 formed, and Zn91–O105, Zn92–O103, Zn92–O106 and Zn94–O106 parted"}, {"state": "intermediate 2", "is": "a minimum", "energy_eV": -2.28, "lengths_Å": {"H109–O132": 1.85, "Zn115–O103": 1.92, "O103–H109": 0.97, "Zn115–O106": 1.95, "Zn115–O132": 3.92, "Zn115–O136": 2.18}, "other_bonds_since_the_reactants": "Zn91–O132 and Zn92–O122 formed, and Zn91–O105, Zn92–O103, Zn92–O106, Zn94–O106 and Zn95–O103 parted"}, {"state": "intermediate 3", "is": "a minimum", "energy_eV": -2.28, "lengths_Å": {"H109–O132": 2.04, "Zn115–O103": 1.95, "O103–H109": 0.96, "Zn115–O106": 1.95, "Zn115–O132": 3.91, "Zn115–O136": 2.13}, "stiff_vibrations_per_cm": [1413, 1548, 3764, 3769], "bonded_neighbours_Å": {"O103": "H109 0.96, Zn115 1.95, Zn97 2.02", "O106": "H112 0.97, Zn115 1.95, Zn102 2.00", "H109": "O103 0.96", "Zn115": "O103 1.95, O106 1.95, O118 1.97, O122 2.12, O136 2.13", "O132": "C131 1.28, Zn100 2.24", "O136": "C134 1.27, Zn115 2.13"}, "bader_charges_e": {"O103": -1.24, "O106": -1.23, "H109": 0.58, "Zn115": 1.39, "O132": -1.26, "O136": -1.26}, "gap_eV": {"r²SCAN+rVV10": 1.65, "HSE06-D3(BJ)": 2.96}, "dipole_e_Å": 0.19, "other_bonds_since_the_reactants": "Zn92–O122 and Zn100–O132 formed, and Zn91–O105, Zn92–O103, Zn92–O106, Zn94–O106 and Zn95–O103 parted"}, {"state": "saddle 3", "is": "a saddle", "energy_eV": -0.95, "lengths_Å": {"H109–O132": 1.0, "Zn115–O103": 1.88, "O103–H109": 2.25, "Zn115–O106": 1.99, "Zn115–O132": 3.79, "Zn115–O136": 2.25}, "angles_deg": {"O103–H109–O132": 131, "Zn115–O132–H109": 14, "H109–O103–Zn115": 86, "O132–Zn115–O103": 52, "O136–Zn115–O103": 87}, "imaginary_wavenumber_per_cm": 67, "stiff_vibrations_per_cm": [1334, 1427, 1579, 3134, 3795], "bonded_neighbours_Å": {"O103": "Zn115 1.88, Zn97 1.95, Zn95 2.10", "O106": "H112 0.96, Zn102 1.98, Zn115 1.99", "H109": "O132 1.00", "Zn115": "O103 1.88, O118 1.98, O106 1.99, O122 2.10, O136 2.25", "O132": "H109 1.00, C131 1.32", "O136": "C134 1.25, Zn115 2.25"}, "bader_charges_e": {"O103": -1.28, "O106": -1.23, "H109": 0.65, "Zn115": 1.36, "O132": -1.22, "O136": -1.24}, "gap_eV": {"r²SCAN+rVV10": 1.53, "HSE06-D3(BJ)": 2.76}, "dipole_e_Å": 0.25, "other_bonds_since_the_reactants": "Zn92–O122 formed, and Zn91–O105, Zn92–O103, Zn92–O106, Zn94–O106 and Zn96–O108 parted"}, {"state": "the path's end", "is": "a minimum", "energy_eV": -1.05, "lengths_Å": {"H109–O132": 1.02, "Zn115–O103": 1.9, "O103–H109": 3.13, "Zn115–O106": 1.98, "Zn115–O132": 4.28, "Zn115–O136": 2.29}, "stiff_vibrations_per_cm": [1319, 1518, 1584, 2699, 3807], "bonded_neighbours_Å": {"O103": "Zn115 1.90, Zn97 2.02, Zn92 2.09, Zn95 2.14", "O106": "H112 0.96, Zn115 1.98, Zn102 1.99", "H109": "O132 1.02", "Zn115": "O103 1.90, O118 1.97, O106 1.98, O122 2.11, O136 2.29", "O132": "H109 1.02, C131 1.32", "O136": "C134 1.27, Zn115 2.29"}, "bader_charges_e": {"O103": -1.27, "O106": -1.24, "H109": 0.65, "Zn115": 1.36, "O132": -1.21, "O136": -1.23}, "gap_eV": {"r²SCAN+rVV10": 1.61, "HSE06-D3(BJ)": 2.88}, "dipole_e_Å": 0.28, "other_bonds_since_the_reactants": "Zn91–O105, Zn92–O106, Zn94–O106 and Zn96–O108 parted"}, {"state": "the surface after the step", "is": "a minimum", "lengths_Å": {"Zn115–O103": 1.88, "Zn115–O106": 1.95}, "stiff_vibrations_per_cm": [3835], "bonded_neighbours_Å": {"O103": "Zn115 1.88, Zn97 2.05, Zn92 2.07, Zn95 2.25", "O106": "H112 0.96, Zn115 1.95, Zn102 2.00", "Zn115": "O103 1.88, O118 1.94, O106 1.95, O122 2.08"}, "bader_charges_e": {"O103": -1.27, "O106": -1.25, "Zn115": 1.33}, "gap_eV": {"r²SCAN+rVV10": 1.6, "HSE06-D3(BJ)": 2.91}, "band_edges_from_the_vacuum_eV": {"r²SCAN+rVV10": {"highest_filled": -4.5, "lowest_empty": -2.9}, "HSE06-D3(BJ)": {"highest_filled": -5.3, "lowest_empty": -2.4}}, "dipole_e_Å": 0.19, "other_bonds_since_the_reactants": "Zn92–O106 and Zn94–O106 parted"}, {"state": "the leaving gas", "is": "a molecule of C₅H₈O₂", "lengths_Å": {"H109–O132": 1.04}, "stiff_vibrations_per_cm": [1331, 1547, 1637, 2501], "bonded_neighbours_Å": {"H109": "O132 1.04", "O132": "H109 1.04, C131 1.31", "O136": "C134 1.25"}, "bader_charges_e": {"H109": 0.64, "O132": -1.2, "O136": -1.2}, "homo_lumo_gap_eV": {"r²SCAN+rVV10": 4.02, "HSE06-D3(BJ)": 4.88}}]}, "structures": {"about": "Positions in Å of the reacting groups and the atoms that hold them, with the vacuum along +z. The slab is periodic in its plane, so two bonded atoms may be printed a cell apart. The minima and saddles are r²SCAN+rVV10's.", "the path's start": "Zn92 0.80 8.16 15.55; Zn95 0.77 11.30 15.58; Zn97 -1.84 9.62 15.55; Zn102 -2.05 6.39 15.31; O103 0.10 9.73 16.72; O106 -2.36 5.87 17.23; H109 -0.02 9.65 17.67; H112 -3.31 5.75 17.32; Zn115 -2.00 7.37 18.38; C116 -0.41 7.66 22.30; C117 -0.41 7.47 20.80; O118 -1.51 7.75 20.23; C119 0.75 7.02 20.16; C120 0.92 6.88 18.78; C121 2.27 6.42 18.29; O122 0.05 7.13 17.89; H123 0.56 7.45 22.74; H124 -0.71 8.68 22.52; H125 -1.16 7.00 22.74; H126 1.60 6.79 20.79; H127 2.75 7.23 17.72; H128 2.15 5.58 17.61; H129 2.94 6.13 19.10; C130 -3.00 11.47 18.15; C131 -3.21 10.00 18.37; O132 -2.55 9.19 17.62; C133 -4.12 9.61 19.35; C134 -4.55 8.28 19.58; C135 -5.75 8.07 20.46; O136 -4.04 7.26 19.04; H137 -2.09 11.63 17.57; H138 -3.86 11.93 17.65; H139 -2.91 11.99 19.11; H140 -4.60 10.40 19.91; H141 -5.61 7.16 21.05; H142 -6.63 7.92 19.83; H143 -5.94 8.91 21.12", "saddle 1": "Zn92 0.83 8.05 15.61; Zn95 0.69 11.28 15.56; Zn97 -1.84 9.71 15.38; Zn102 -2.01 6.48 15.27; O103 -0.34 9.90 16.78; O106 -2.03 6.54 17.24; H109 -0.65 10.46 17.50; H112 -2.91 6.35 17.58; Zn115 -1.68 8.24 18.10; C116 -0.05 8.25 21.95; C117 -0.04 8.04 20.46; O118 -0.91 8.70 19.82; C119 0.93 7.18 19.92; C120 1.20 6.98 18.56; C121 2.40 6.15 18.20; O122 0.52 7.49 17.61; H123 0.75 7.72 22.47; H124 0.02 9.32 22.16; H125 -1.02 7.92 22.34; H126 1.58 6.68 20.62; H127 3.13 6.79 17.69; H128 2.12 5.36 17.51; H129 2.88 5.71 19.07; C130 -3.65 12.01 18.60; C131 -3.54 10.51 18.66; O132 -2.73 9.97 17.83; C133 -4.35 9.82 19.55; C134 -4.40 8.41 19.66; C135 -5.49 7.80 20.50; O136 -3.62 7.63 19.06; H137 -2.72 12.43 18.19; H138 -4.48 12.33 17.95; H139 -3.84 12.44 19.58; H140 -5.01 10.40 20.18; H141 -5.11 6.91 21.00; H142 -6.31 7.49 19.85; H143 -5.90 8.50 21.24", "saddle 2": "Zn92 0.94 7.99 15.42; Zn95 0.69 11.32 15.54; Zn97 -1.91 9.70 15.34; Zn102 -2.02 6.51 15.37; O103 -0.50 10.03 16.93; O106 -2.03 6.89 17.31; H109 -0.96 10.77 17.35; H112 -2.93 7.03 17.67; Zn115 -1.04 8.43 17.85; C116 -0.22 7.87 21.91; C117 -0.08 7.83 20.42; O118 -0.90 8.56 19.78; C119 0.94 7.04 19.86; C120 1.35 6.96 18.52; C121 2.54 6.11 18.20; O122 0.81 7.59 17.55; H123 0.42 7.15 22.42; H124 0.02 8.87 22.26; H125 -1.26 7.68 22.18; H126 1.52 6.45 20.56; H127 3.34 6.74 17.79; H128 2.28 5.38 17.44; H129 2.93 5.59 19.07; C130 -3.55 12.19 18.85; C131 -3.63 10.71 18.57; O132 -3.13 10.32 17.47; C133 -4.31 9.90 19.50; C134 -4.62 8.52 19.40; C135 -5.40 7.90 20.54; O136 -4.35 7.77 18.43; H137 -2.56 12.56 18.56; H138 -4.30 12.70 18.23; H139 -3.74 12.43 19.90; H140 -4.65 10.39 20.40; H141 -4.88 7.00 20.87; H142 -6.38 7.59 20.16; H143 -5.55 8.57 21.38", "saddle 3": "Zn92 0.84 8.08 15.51; Zn95 0.54 11.21 15.72; Zn97 -1.87 9.67 15.36; Zn102 -1.98 6.46 15.30; O103 -0.65 9.90 16.86; O106 -1.97 6.67 17.28; H109 -2.43 10.88 17.85; H112 -2.90 6.68 17.55; Zn115 -1.12 8.37 17.86; C116 -0.21 7.66 21.96; C117 -0.04 7.73 20.47; O118 -1.03 8.17 19.83; C119 1.20 7.33 19.92; C120 1.56 7.29 18.57; C121 2.97 6.92 18.21; O122 0.78 7.54 17.59; H123 0.68 7.29 22.48; H124 -0.46 8.65 22.34; H125 -1.05 7.00 22.19; H126 1.96 7.03 20.62; H127 3.42 7.73 17.63; H128 2.96 6.02 17.59; H129 3.59 6.73 19.09; C130 -3.89 13.35 19.32; C131 -3.58 11.95 18.96; O132 -2.63 11.84 18.04; C133 -4.23 10.86 19.49; C134 -3.98 9.54 19.03; C135 -4.78 8.41 19.60; O136 -3.16 9.30 18.12; H137 -2.97 13.90 19.53; H138 -4.38 13.82 18.47; H139 -4.56 13.41 20.18; H140 -4.98 11.04 20.25; H141 -4.18 7.50 19.61; H142 -5.64 8.27 18.93; H143 -5.16 8.62 20.60", "the path's end": "Zn92 0.77 8.18 15.57; Zn95 0.63 11.21 15.66; Zn97 -1.81 9.60 15.35; Zn102 -2.00 6.45 15.30; O103 -0.30 9.58 16.68; O106 -2.10 6.80 17.26; H109 -2.55 11.31 18.02; H112 -3.02 6.78 17.52; Zn115 -1.07 8.36 17.92; C116 -0.16 8.39 22.07; C117 0.00 8.11 20.59; O118 -1.04 8.34 19.89; C119 1.24 7.65 20.12; C120 1.55 7.29 18.80; C121 2.97 6.93 18.47; O122 0.73 7.25 17.84; H123 0.74 8.17 22.64; H124 -0.43 9.44 22.20; H125 -0.99 7.80 22.45; H126 2.04 7.58 20.85; H127 3.40 7.73 17.85; H128 2.99 6.01 17.89; H129 3.60 6.82 19.36; C130 -4.24 13.55 19.58; C131 -3.77 12.23 19.10; O132 -2.76 12.28 18.24; C133 -4.30 11.02 19.49; C134 -3.79 9.80 18.97; C135 -4.37 8.49 19.39; O136 -2.84 9.80 18.14; H137 -3.40 14.11 20.01; H138 -4.61 14.11 18.72; H139 -5.03 13.45 20.31; H140 -5.12 11.01 20.19; H141 -3.57 7.81 19.66; H142 -4.91 8.10 18.52; H143 -5.07 8.60 20.22"}, "notes_on_the_results": {"doubts": ["In saddle 3 the molecule comes within 2.5 Å of its periodic image, so the values are those of a crowded layer."]}, "run_times": ["search for the step's paths with the learned potential PET-MAD and D3(BJ) (143 atoms): 14,302 s on 16 vCPUs (AMD EPYC).", "first guesses at the step's saddles with the learned potential PET-MAD and D3(BJ) (143 atoms): 479 s on 16 vCPUs (Intel Xeon).", "searches for saddles and their ends with a learned potential, and not DFT, 3 runs (143 atoms): 57 to 407 s each on one shared H100.", "turning groups about their bonds, with no energies: 3 s on 4 vCPUs (Intel Xeon).", "relaxations with a learned potential, and not DFT, 2 runs (128 to 143 atoms): 30 to 48 s each on one shared H100.", "checks of the proposed structures with the learned potential PET-MAD and D3(BJ), 2 runs (143 atoms): 130 to 357 s each on 8 vCPUs (Intel Xeon).", "r²SCAN+rVV10 relaxation in our DFT code, with the learned potential PET-MAD choosing the steps, 10 runs (114 to 143 atoms): 48 to 167 s each on 16 vCPUs (AMD EPYC, Intel Xeon).", "r²SCAN+rVV10 single point in our DFT code, with a search for lower electronic states, 18 runs (114 to 143 atoms): 51 to 217 s each on 16 vCPUs (AMD EPYC, AMD EPYC 9755, Intel Xeon, Intel Xeon 6975P-C).", "r²SCAN+rVV10 relaxation of a molecule in our DFT code, with the learned potential PET-MAD choosing the steps (29 atoms): 48 s on 16 vCPUs (Intel Xeon).", "r²SCAN+rVV10 single point of a molecule in our DFT code, with a search for lower electronic states (29 atoms): 35 s on 16 vCPUs (AMD EPYC).", "r²SCAN+rVV10 search for saddles and their ends in our DFT code, with the learned potential PET-MAD choosing the steps, 3 runs (143 atoms): 1,437 to 4,217 s each on 16 vCPUs (Intel Xeon).", "search for the lowest product with the learned potential PET-MAD and D3(BJ) (143 atoms): 688 s on 16 vCPUs (Intel Xeon).", "r²SCAN+rVV10 relaxation of a molecule in our DFT code, with the learned potential PET-MAD choosing the steps, 2 runs (15 atoms): 33 to 68 s each on 8 vCPUs (Intel Xeon).", "r²SCAN+rVV10 single point of a molecule in our DFT code, with a search for lower electronic states, 2 runs (15 atoms): 43 to 90 s each on 8 vCPUs (Intel Xeon).", "rev-vdW-DF2 single point of a molecule in our DFT code, with a search for lower electronic states (29 atoms): 50 s on 16 vCPUs (Intel Xeon).", "RPBE single point of a molecule in our DFT code, with a search for lower electronic states (29 atoms): 45 s on 16 vCPUs (Intel Xeon).", "HSE06-D3(BJ) single point of a molecule in our DFT code, with a search for lower electronic states (29 atoms): 13 s on one H100.", "ωB97M-V single point of a molecule in our DFT code, with a search for lower electronic states (29 atoms): 21 s on one H100.", "rev-vdW-DF2 single point of a molecule in our DFT code, with a search for lower electronic states (15 atoms): 38 s on 8 vCPUs (Intel Xeon).", "RPBE single point of a molecule in our DFT code, with a search for lower electronic states (15 atoms): 26 s on 8 vCPUs (Intel Xeon).", "HSE06-D3(BJ) single point of a molecule in our DFT code, with a search for lower electronic states (15 atoms): 109 s on 8 vCPUs (Intel Xeon).", "ωB97M-V single point of a molecule in our DFT code, with a search for lower electronic states (15 atoms): 198 s on 8 vCPUs (Intel Xeon).", "rev-vdW-DF2 single point in our DFT code, with a search for lower electronic states (114 atoms): 60 s on 16 vCPUs (AMD EPYC).", "RPBE single point in our DFT code, with a search for lower electronic states (114 atoms): 37 s on 16 vCPUs (AMD EPYC).", "HSE06-D3(BJ) single point in our DFT code, with a search for lower electronic states (114 atoms): 17 s on one H200.", "ωB97M-V single point in our DFT code, with a search for lower electronic states (114 atoms): 24 s on one H200.", "rev-vdW-DF2 single points on 7 structures in our DFT code, with a search for lower electronic states (143 atoms): 388 s on 16 vCPUs (Intel Xeon).", "RPBE single points on 7 structures in our DFT code, with a search for lower electronic states (143 atoms): 787 s on 16 vCPUs (Intel Xeon).", "HSE06-D3(BJ) single points on 7 structures in our DFT code, with a search for lower electronic states (143 atoms): 120 s on one H100.", "ωB97M-V single points on 7 structures in our DFT code, with a search for lower electronic states (143 atoms): 182 s on one H100.", "r²SCAN+rVV10 force constants by finite differences in our DFT code, 9 runs (29 to 143 atoms): 370 to 2,872 s each on 16 vCPUs (AMD EPYC, Intel Xeon).", "r²SCAN+rVV10 force constants by finite differences in our DFT code (15 atoms): 165 s on 8 vCPUs (Intel Xeon)."]}